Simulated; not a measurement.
{"material": "amorphous SiO₂/largely crystalline HfO₂ with an oxide layer of 50% Ca and 50% Na", "family": "dipole layers between amorphous silica and largely crystalline hafnia", "design": {"dopant": "Na", "codopant": "Ca", "share": 50}, "added_cations_1e14_per_cm2": {"Ca": 3.63, "Na": 3.63}, "method": "Learned potentials made this structure. NEP89 quenched the two films, and PET-MAD relaxed them, and then, with every mass set to 25 u, melted the middle of the stack at 5000 K, held it at 3200 K for 4.5 ps, cooled it to 1400 K in 9 ps and then to 100 K, and relaxed it. r²SCAN at 500 eV (PAW, Γ point, dipole correction) then relaxed it for up to 12 steps, towards 0.12 eV/Å. Atoms tagged 0 stayed where the potentials put them, and those tagged 2 moved as one body. The undoped stacks' and crystalline oxides' values were calculated beforehand in the DFT code, with the same PAW files. A threshold shift is the vacuum step of a blank, which is the same stack with a layer of HfO₂, less this stack's.", "check_against_measurements": "This method missed its check: for six elements, differences between mean shifts were 0.32 V off, where 0.25 was allowed and predicting no change gives 0.44. That supports a large change's direction, and not its size. The other quantities are unchecked. No measured shift was compared for Ca. No measured shift was compared for Na.", "limits": "There is no silicon channel, gate metal or fixed charge, and the layer was put at the interface by hand. The potentials have no explicit long-range electrostatics. PET-MAD's energies favour large dipoles more than r²SCAN's do, so it probably exaggerates differences between layers. The slab's free faces can set its gap. The melt's height is fixed by an assumed volume for each oxide, which the added thickness mostly repeats.", "note": "This is one small glass. Its step scatters from glass to glass by 0.6 to 1.2 V, depending on the layer, so only the mean of many is a prediction. A state's shares are as the DFT code divides it among the atoms, and another division would give other shares.", "zero_of_the_shifts": "The blank only adds HfO₂ to HfO₂, which should shift nothing, yet its vacuum step lies 0.26 ± 0.05 V from that of the stack with no layer, for an unknown cause. So the zero of these shifts is unsure by about that much, and those from the blank were mostly more negative than the measured ones.", "threshold_shift_of_all_cells_V": {"mean": -1.185, "standard_error": 0.087, "cells": 128, "mean_from_the_stack_with_no_layer": -0.92}, "r2SCAN": {"vacuum_step_hafnia_less_silica_eV": -1.251, "slab_gap_eV": 3.551, "highest_filled_state_shares": {"O": 0.94, "Si": 0.03, "Hf": 0.0, "Na": 0.02, "Ca": 0.01}, "lowest_empty_state_shares": {"O": 0.41, "Si": 0.0, "Hf": 0.58, "Na": 0.0, "Ca": 0.01}, "threshold_shift_V": -0.393, "largest_force_left_eV_per_angstrom": 0.106, "dopants": {"Ca": {"effective_coordination_number": 4.75, "oxygen_bond_angstrom": 2.346, "share_of_its_oxygens_on_Si": 0.74, "share_of_its_oxygens_on_Hf": 0.47}, "Na": {"effective_coordination_number": 3.5, "oxygen_bond_angstrom": 2.379, "share_of_its_oxygens_on_Si": 0.86, "share_of_its_oxygens_on_Hf": 0.29}}, "Si_O_Si_bridges": 40, "oxygens_on_one_Si": 16, "O_O_bonds": 0}, "structure_from_the_learned_potentials": {"cell_angstrom": [10.5, 10.5, 28.0], "elements": "O Si Si O O Si Si O O Si O O Si O O O O O Si O O O O O O O O O Si O O Si O O O Si Si O O O Si O O O Si O O Si O O Si Si Si O Si O O O O Si O O Si Si Si O Si Si O O O O O O Hf O Hf Hf O O O O Hf Hf O Hf O O O O O O Hf Hf O O Hf Hf O O Hf O O Hf Hf O O O O Hf Hf O O Hf O O Hf O O O O O Hf O O Hf O Hf O Hf O O O O Hf O O O Hf O O O O Hf Na O Na O Ca Na O O Na Ca Ca O Ca O", "tags": "01110100000101101000111101010101000000001111011110100011100101011101100111221122212122111222121122112212222111121121112212121211122222121122112111111111111111", "positions_angstrom": [[0.079, 10.281, 7.514], [8.096, 9.516, 14.24], [6.786, 6.47, 10.168], [0.654, 3.414, 9.603], [1.404, 2.57, 7.31], [6.924, 3.519, 8.98], [5.028, 10.358, 6.879], [2.867, 2.865, 5.2], [10.083, 4.404, 7.534], [9.795, 4.608, 5.923], [2.537, 8.238, 8.283], [8.461, 3.301, 9.47], [1.362, 2.436, 5.689], [9.344, 6.586, 13.523], [6.774, 9.841, 10.751], [9.0, 10.304, 5.355], [8.285, 6.643, 10.666], [5.268, 10.115, 8.458], [1.043, 3.939, 8.11], [8.203, 4.44, 5.571], [8.264, 9.34, 8.941], [5.807, 6.711, 11.512], [1.98, 4.872, 11.746], [0.4, 9.032, 9.833], [4.459, 1.349, 6.575], [6.834, 5.891, 14.668], [0.972, 0.906, 5.299], [6.259, 7.728, 9.183], [0.024, 10.211, 5.877], [1.721, 6.067, 15.107], [4.045, 9.175, 6.346], [5.904, 10.149, 12.09], [6.815, 3.069, 7.354], [0.403, 8.743, 5.356], [2.076, 5.134, 7.716], [9.358, 0.05, 8.567], [3.682, 5.298, 7.937], [0.218, 3.483, 5.162], [10.279, 6.094, 5.473], [7.656, 1.917, 5.236], [4.621, 7.552, 12.235], [2.859, 5.493, 18.136], [7.896, 0.239, 15.3], [4.827, 3.612, 12.164], [0.621, 7.326, 6.096], [3.691, 5.442, 9.575], [6.721, 9.527, 13.363], [4.978, 2.335, 11.219], [4.615, 9.18, 11.962], [2.228, 7.192, 5.885], [8.338, 6.477, 14.717], [4.264, 2.882, 6.046], [7.805, 0.562, 6.1], [8.265, 0.832, 7.646], [9.76, 2.638, 10.156], [5.974, 2.59, 9.897], [6.549, 5.1, 9.277], [6.435, 10.212, 6.096], [4.238, 3.925, 7.304], [2.583, 5.906, 10.727], [4.31, 6.599, 7.184], [1.285, 6.582, 9.96], [3.308, 7.849, 6.894], [1.41, 4.438, 15.311], [1.061, 7.862, 8.974], [9.79, 1.035, 9.77], [7.058, 3.302, 5.784], [6.602, 9.299, 9.219], [3.215, 7.144, 11.587], [5.545, 3.432, 5.167], [0.199, 7.421, 7.68], [9.873, 2.812, 11.727], [0.703, 6.888, 17.524], [4.586, 6.136, 16.489], [4.257, 3.698, 21.312], [0.375, 3.701, 22.787], [3.612, 0.051, 17.022], [9.01, 7.506, 17.542], [5.672, 5.453, 20.829], [3.143, 5.448, 21.024], [2.817, 0.197, 22.835], [4.677, 7.342, 13.864], [6.92, 1.947, 22.413], [0.676, 5.272, 18.784], [8.394, 5.448, 21.024], [6.921, 8.947, 22.413], [6.658, 3.048, 15.145], [8.976, 5.98, 16.14], [5.778, 1.22, 12.268], [8.066, 7.196, 22.836], [5.626, 3.701, 22.784], [5.67, 1.951, 20.827], [2.5, 6.908, 16.723], [1.672, 8.946, 22.414], [5.378, 9.119, 16.744], [4.714, 2.165, 17.172], [1.671, 5.447, 22.415], [4.258, 7.198, 21.314], [7.828, 8.1, 15.137], [4.723, 0.062, 18.906], [1.671, 1.947, 22.412], [0.376, 0.201, 22.786], [1.755, 3.51, 19.194], [9.509, 3.698, 21.312], [9.508, 7.2, 21.313], [0.375, 7.202, 22.789], [0.421, 1.952, 20.829], [6.758, 6.939, 17.668], [7.107, 1.263, 17.531], [5.935, 2.326, 18.77], [5.33, 5.59, 18.45], [3.144, 8.947, 21.024], [2.157, 1.43, 17.631], [5.74, 7.447, 15.56], [8.067, 0.197, 22.835], [9.516, 6.746, 19.235], [6.119, 1.334, 15.682], [9.706, 3.771, 19.045], [2.816, 7.195, 22.837], [3.143, 1.95, 21.023], [4.424, 3.724, 19.132], [8.393, 8.949, 21.024], [0.376, 2.084, 18.658], [2.817, 3.697, 22.838], [7.859, 9.126, 18.323], [9.507, 0.199, 21.311], [2.657, 8.873, 16.617], [2.965, 3.376, 17.566], [9.81, 1.867, 16.924], [4.256, 0.199, 21.312], [5.625, 0.202, 22.785], [0.422, 5.452, 20.83], [8.394, 1.949, 21.023], [5.625, 7.201, 22.788], [5.931, 8.823, 18.689], [0.422, 8.951, 20.828], [2.936, 3.794, 15.522], [9.753, 0.449, 19.138], [6.922, 5.447, 22.414], [5.672, 8.951, 20.83], [9.864, 9.075, 16.605], [4.329, 0.568, 15.272], [8.067, 3.697, 22.837], [8.897, 0.134, 17.329], [2.972, 10.217, 9.882], [9.409, 9.56, 13.374], [0.401, 8.14, 14.59], [3.664, 1.58, 10.743], [9.167, 8.569, 11.207], [2.065, 2.732, 11.642], [0.892, 4.161, 16.893], [0.398, 3.834, 14.258], [9.775, 1.875, 13.747], [10.326, 4.967, 12.277], [8.499, 3.758, 16.768], [6.766, 4.063, 18.268], [5.029, 4.381, 14.124], [4.619, 7.328, 19.182]]}, "structure_after_r2SCAN": {"cell_angstrom": [10.5, 10.5, 28.0], "elements": "O Si Si O O Si Si O O Si O O Si O O O O O Si O O O O O O O O O Si O O Si O O O Si Si O O O Si O O O Si O O Si O O Si Si Si O Si O O O O Si O O Si Si Si O Si Si O O O O O O Hf O Hf Hf O O O O Hf Hf O Hf O O O O O O Hf Hf O O Hf Hf O O Hf O O Hf Hf O O O O Hf Hf O O Hf O O Hf O O O O O Hf O O Hf O Hf O Hf O O O O Hf O O O Hf O O O O Hf Na O Na O Ca Na O O Na Ca Ca O Ca O", "tags": "01110100000101101000111101010101000000001111011110100011100101011101100111221122212122111222121122112212222111121121112212121211122222121122112111111111111111", "positions_angstrom": [[0.079, 10.281, 7.514], [8.268, 9.816, 13.892], [6.751, 6.449, 10.101], [0.659, 3.439, 9.611], [1.404, 2.57, 7.31], [6.938, 3.513, 8.959], [5.028, 10.358, 6.879], [2.867, 2.865, 5.2], [10.083, 4.404, 7.534], [9.795, 4.608, 5.923], [2.537, 8.238, 8.283], [8.476, 3.321, 9.431], [1.362, 2.436, 5.689], [9.607, 7.013, 13.044], [6.802, 9.948, 10.672], [9.0, 10.304, 5.355], [8.25, 6.54, 10.6], [5.268, 10.115, 8.458], [1.043, 3.939, 8.11], [8.203, 4.44, 5.571], [8.288, 9.312, 8.906], [5.734, 6.724, 11.419], [2.089, 4.972, 11.747], [0.449, 9.044, 9.827], [4.459, 1.349, 6.575], [7.115, 6.35, 14.12], [0.972, 0.906, 5.299], [6.268, 7.75, 9.16], [0.024, 10.211, 5.877], [1.88, 6.466, 14.575], [4.045, 9.175, 6.346], [5.949, 10.235, 12.015], [6.815, 3.069, 7.354], [0.403, 8.743, 5.356], [2.076, 5.134, 7.716], [9.358, 0.05, 8.567], [3.682, 5.298, 7.937], [0.218, 3.483, 5.162], [10.279, 6.094, 5.473], [7.656, 1.917, 5.236], [4.59, 7.682, 12.074], [2.998, 5.965, 17.61], [8.072, 0.658, 14.767], [4.865, 3.67, 12.04], [0.621, 7.326, 6.096], [3.707, 5.485, 9.557], [6.762, 9.493, 13.248], [5.07, 2.344, 11.21], [4.638, 9.309, 11.825], [2.228, 7.192, 5.885], [8.636, 6.852, 14.269], [4.264, 2.882, 6.046], [7.805, 0.562, 6.1], [8.265, 0.832, 7.646], [9.756, 2.639, 10.141], [6.023, 2.545, 9.867], [6.494, 5.081, 9.22], [6.435, 10.212, 6.096], [4.238, 3.925, 7.304], [2.601, 5.987, 10.675], [4.31, 6.599, 7.184], [1.236, 6.556, 9.929], [3.308, 7.849, 6.894], [1.551, 4.854, 14.8], [1.067, 7.868, 8.957], [9.795, 1.046, 9.752], [7.058, 3.302, 5.784], [6.621, 9.318, 9.181], [3.182, 7.346, 11.384], [5.545, 3.432, 5.167], [0.199, 7.421, 7.68], [9.836, 2.881, 11.693], [0.944, 7.352, 16.923], [4.88, 6.417, 16.053], [4.524, 4.138, 20.745], [0.642, 4.141, 22.219], [3.808, 0.454, 16.487], [9.349, 7.974, 16.96], [5.939, 5.893, 20.262], [3.41, 5.888, 20.457], [3.084, 0.637, 22.268], [4.638, 7.464, 13.684], [7.187, 2.387, 21.845], [0.93, 5.734, 18.219], [8.661, 5.889, 20.457], [7.188, 9.387, 21.846], [6.86, 3.526, 14.641], [9.259, 6.314, 15.665], [5.967, 1.31, 12.323], [8.333, 7.637, 22.269], [5.893, 4.141, 22.217], [5.937, 2.391, 20.26], [2.761, 7.313, 16.133], [1.939, 9.386, 21.847], [5.572, 9.505, 16.225], [4.924, 2.604, 16.575], [1.938, 5.887, 21.848], [4.525, 7.639, 20.746], [8.194, 8.443, 14.87], [4.986, 0.52, 18.366], [1.938, 2.388, 21.845], [0.642, 0.641, 22.219], [2.011, 3.946, 18.656], [9.776, 4.138, 20.745], [9.774, 7.64, 20.746], [0.642, 7.643, 22.221], [0.688, 2.392, 20.262], [7.02, 7.354, 17.114], [7.31, 1.699, 16.92], [6.135, 2.714, 18.178], [5.676, 5.988, 17.968], [3.411, 9.387, 20.457], [2.392, 1.875, 17.082], [6.036, 7.803, 15.158], [8.334, 0.637, 22.268], [9.781, 7.222, 18.68], [6.282, 1.791, 15.037], [9.959, 4.201, 18.5], [3.083, 7.635, 22.27], [3.41, 2.39, 20.456], [4.668, 4.167, 18.559], [8.66, 9.389, 20.457], [0.632, 2.539, 18.093], [3.084, 4.137, 22.271], [8.108, 9.539, 17.762], [9.774, 0.639, 20.744], [2.854, 9.286, 16.072], [3.193, 3.832, 17.013], [10.056, 2.278, 16.34], [4.523, 0.639, 20.744], [5.892, 0.642, 22.218], [0.689, 5.893, 20.263], [8.66, 2.389, 20.455], [5.892, 7.642, 22.221], [6.18, 9.26, 18.148], [0.689, 9.392, 20.261], [3.081, 4.206, 14.961], [9.988, 0.907, 18.591], [7.189, 5.887, 21.847], [5.939, 9.391, 20.262], [10.156, 9.6, 16.065], [4.475, 0.952, 14.741], [8.334, 4.137, 22.27], [9.11, 0.59, 16.815], [3.0, 10.141, 9.976], [9.488, 9.865, 12.918], [0.712, 8.628, 14.043], [3.786, 1.486, 10.845], [9.215, 8.471, 11.116], [2.239, 2.829, 11.735], [1.112, 4.562, 16.402], [0.398, 4.235, 13.911], [9.921, 2.153, 13.75], [10.33, 5.119, 11.86], [8.741, 4.143, 16.24], [7.042, 4.44, 17.757], [5.196, 4.891, 13.741], [4.902, 7.747, 18.634]]}, "run_times": ["melt and quench of 2 cells with the learned potential PET-MAD, 64 runs (158 atoms): 2,185 to 5,118 s each on 4 vCPUs (AMD EPYC, Intel Xeon).", "r²SCAN relaxation, 128 runs (158 atoms): 114 to 1,376 s each on 16 vCPUs (AMD EPYC, Intel Xeon).", "HSE06 single point, 4 runs (158 atoms): 381 to 628 s each on 16 vCPUs (AMD EPYC)."]}